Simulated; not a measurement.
{"formula": "Sr2CuO2(CO3)", "space_group": "I-42m", "property": "orbital make-up of the electronic states", "method": {"name": "r²SCAN+U (U = 3 eV on Cu), with Löwdin's projections of the states", "program": "our DFT code", "known_error": "In our tests on eleven compounds of Cr to Ni, VASP's U, which acts on other orbitals than our DFT code's, gave the d states 1 to 9 points more of the valence edge, in one made the lowest empty state another band's, and moved the d states' centre up by up to 0.4 eV and the anion's p down by up to 0.6 in the five where those were compared, while another choice of orbitals often changes a share by 10 to 60% of itself."}, "notes": ["Our DFT code projects the states on free atoms' orbitals, made orthogonal by Löwdin's method, and our own script averages over energy, so counts and shares are approximate.", "A shell's centre is the mean energy of the middle 80% of its filled states, over all its element's atoms, and its marks are the means around their 10% and 90% points. Its count includes its share of the bonds, so a formally empty shell has one too.", "What a shell has below the lowest energy that is counted, as in the 2s bands of N, O and F, is left out, so its count can be short.", "Energies are from the valence-band top, and states are counted down to −12 eV. A shell may have gaps between its marks, so its centre is a mean and needn't be a level. Weight in a distant band can pull a mark far out, and the centre too.", "The U lowers the filled states of the shell that it acts on and raises the empty ones, so these figures depend on its size.", "The shares of the highest filled and the lowest empty state are means over any states that are degenerate with them. Those within 0.3 eV can differ, since a flatter band nearby can outweigh that state.", "The rest of the states lies in shells that aren't named, such as most elements' outer s, or in no orbital, as between the atoms. Most metals' empty p shells aren't projected on, so their neighbours' counts and shares take in part of that weight.", "The empty d shell of Sr is projected on for the shares, and not for the counts.", "The d shell of Sr is wide enough to take in part of the neighbours' states, so its weight in the filled states can be too high.", "The remaining notes are on the crystal's structure and ground state.", "In our tests on ten oxides and oxychlorides of divalent Cu, the gap in r²SCAN with a U missed measured ones by 0.4 eV on average, and was from 1.0 too narrow to 0.4 too wide.", "r²SCAN+U can choose the wrong magnetic order, or give one to a crystal that really has none."], "caution": "The crystal's structure or ground state is in some doubt; see the notes after the results.", "structure": {"cell": {"a": 5.513, "c": 15.133}, "sites": [["Sr", "8h", 0, 0.5, 0.1125], ["Cu", "2a", 0, 0, 0], ["Cu", "2b", 0, 0, 0.5], ["C", "4e", 0, 0, 0.2461], ["O", "4e", 0, 0, 0.161], ["O", "8i", 0.1435, 0.1435, 0.288], ["O", "8i", 0.2478, 0.2478, 0.504]], "relaxed_in": "r²SCAN+U (U = 3 eV on Cu)", "starting_structure": "a calculated one from the Alexandria database"}, "values": {"filled_shells": {"Cu 3d": {"electrons_per_atom": 9.2, "centre_eV": -3.82, "lower_mark_eV": -5.5, "upper_mark_eV": -1.6}, "C 2p": {"electrons_per_atom": 1.4, "centre_eV": -7.37, "lower_mark_eV": -7.9, "upper_mark_eV": -6.8}, "O 2p": {"electrons_per_atom": 5.0, "centre_eV": -3.58, "lower_mark_eV": -7.8, "upper_mark_eV": -1.3}}, "shares_within_0.3_eV_of_the_valence_band_top_percent": {"O 2p": 74, "Cu 3d": 21, "Sr 4d": 1, "the rest": 4}, "shares_within_0.3_eV_of_the_conduction_band_bottom_percent": {"Cu 3d": 67, "O 2p": 17, "Sr 4d": 1, "the rest": 15}, "shares_of_the_highest_filled_state_percent": {"O 2p": 76, "Cu 3d": 20, "the rest": 3}, "shares_of_the_lowest_empty_state_percent": {"Cu 3d": 72, "O 2p": 11, "Sr 4d": 1, "the rest": 17}}, "ground_state": {"method": "r²SCAN+U", "program": "our DFT code", "energy_above_hull_meV_per_atom": 28, "magnetic_order": "ferrimagnetic"}, "notes_on_the_results": {"notes": ["The remaining notes are on the crystal's structure and ground state.", "Another structure of this formula, one from the Materials Project in space group I-4, lies 9 meV per atom below the crystal.", "Its opposed Cu moments are equal, as in an antiferromagnet, and it counts as ferrimagnetic only because no symmetry relates their sites.", "The electrons with a U may settle in several states, and this is the lowest that a search found in this cell."]}, "run_times": {"this_property": ["Our DFT code, r²SCAN+U single point with density of states, 2 runs (18 atoms, 5×5×5 k-mesh, 11×11×11 k-mesh for the density of states, spin-polarised): 75 to 94 s each on 16 vCPUs (AMD EPYC).", "Of these, the runs added for the analysis of the shells (methods run: r²SCAN+U) used 20 vCPU-minutes.", "Of these, the runs added for the analysis of the band edges (methods run: r²SCAN+U) used 25 vCPU-minutes.", "A calculation may also rest on runs that weren't added for it."]}}